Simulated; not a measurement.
{"formula": "Sc3MnSi3", "space_group": "C2/m", "property": "magnetic moments under pressure", "method": {"name": "r²SCAN, from cells of slightly less and more volume with the shape and atoms relaxed, at 0 K", "program": "dft", "known_error": "In our tests of r²SCAN on three strongly magnetic metals, the net moment's fall with pressure was within 12% of the measured one in two of them, but three times too small in YFe₂, and in 29 crystals whose d ln m/d ln V was 1 or more, another meta-GGA found no magnetic order in half, and typically differed by a factor of two in the rest."}, "notes": ["The remaining notes are on the crystal's structure and ground state.", "r²SCAN can give a metal moments that are too large, or that the real one lacks, and can choose the wrong order."], "values": {"log_moment_slope_with_log_volume": 1.24, "hydrostatic_bulk_modulus_GPa": 102}, "structure": {"cell": {"a": 10.089, "b": 3.996, "c": 12.872, "beta": 109.87}, "sites": [["Sc", "4i", 0.0172, 0, 0.3757], ["Sc", "4i", 0.1042, 0, 0.9227], ["Sc", "4i", 0.2398, 0, 0.2272], ["Mn", "4i", 0.2586, 0, 0.5925], ["Si", "4i", 0.3746, 0, 0.4542], ["Si", "4i", 0.386, 0, 0.9246], ["Si", "4i", 0.4652, 0, 0.7676]], "relaxed_in": "r²SCAN", "starting_structure": "a guess, made by putting other elements into another crystal's structure, and relaxing or resizing it with learned potentials"}, "ground_state": {"method": "r²SCAN", "program": "dft", "energy_above_hull_meV_per_atom": 10, "magnetic_order": "antiferromagnetic"}, "notes_on_the_results": {"notes": ["With 2% less and more volume (steps of 0.02 in ln V), and the shape and atoms relaxed, in the same magnetic order, the pressure changes by +2.13 and −1.96 GPa, which is a bulk modulus of 102 GPa. Each 1% of volume changes a by 0.36%, b by 0.33% and c by 0.31%, and the angles too.", "The integral of the spin density's size, which is 0.61 μB per atom, changes by −2.54% when squeezed and by +2.43% when stretched, so d ln m/d ln V is 1.24."]}, "run_times": {"this_property": ["r²SCAN relaxation in a fixed cell, 7 runs (28 atoms, 216 k-points, spin-polarised): from 84 s (1 step) to 3.8 min (4 steps) on 16 vCPUs (AMD EPYC), summing to 18 min."]}}